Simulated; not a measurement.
{"formula": "Y2PtCu3Ge4", "space_group": "P-4m2", "property": "Bader charges", "method": {"name": "r²SCAN, with Bader's analysis of the density", "program": "our DFT code", "known_error": "In our tests on over 100 crystals, our DFT code's and VASP's mean charges of an element differed by 0.01 e in the median, and by about 0.3 e at most, in perchlorates, where our DFT code's match a calculation with all the electrons."}, "notes": ["Sites are numbered by element in the order of the structure's list, and are given only where an element's atoms differ by 0.05 e or more.", "A Bader charge is not an oxidation state: in a salt it's usually smaller, and in an alloy it also counts how the atoms share the space.", "Our own script averages the atoms' charges, and gives any maximum of the density on a bond between two like atoms of a non-metal or metalloid to those atoms.", "Electrons between the atoms, as in an electride, count as an atom's unless the density has a maximum there.", "The values leave out spin–orbit coupling."], "values": {"mean_charges_e": {"Y": 1.75, "Pt": -1.19, "Cu": -0.3, "Ge": -0.35}, "charges_of_unlike_sites_e": {"Cu1": -0.05, "Cu2": -0.43, "Ge1": -0.39, "Ge2": -0.38, "Ge3": -0.32}, "mean_basin_volumes_Å3": {"Y": 15.7, "Pt": 22.5, "Cu": 14.6, "Ge": 18.5}}, "structure": {"cell": {"a": 4.134, "c": 10.053}, "sites": [["Y", "2g", 0, 0.5, 0.2507], ["Pt", "1a", 0, 0, 0], ["Cu", "1b", 0.5, 0.5, 0], ["Cu", "2g", 0, 0.5, 0.6299], ["Ge", "1c", 0.5, 0.5, 0.5], ["Ge", "1d", 0, 0, 0.5], ["Ge", "2g", 0, 0.5, 0.8624]], "relaxed_in": "r²SCAN", "starting_structure": "a calculated one from the Alexandria database"}, "ground_state": {"method": "r²SCAN", "program": "our DFT code", "energy_above_hull_meV_per_atom": 50, "magnetic_order": "none"}, "run_times": {"this_property": ["Our DFT code, r²SCAN single point with Bader charges (10 atoms, 576 k-points): 95 s on 4 vCPUs (Intel Xeon)."]}}